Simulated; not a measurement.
{"formula": "Fe4O5", "space_group": "Cmcm", "property": "a calculation that gave no result", "of": {"calculation": "the spins' linear response", "settings": {"transition": "Néel", "functional": "r2SCAN"}}, "method": {"name": "the spins' linear response, for the crystal as relaxed in r²SCAN+U (U = 2.5 eV on Fe)", "program": "dft"}, "notes": ["The remaining notes are on the crystal's structure and ground state.", "In our tests on oxides, the gap in r²SCAN with a U missed measured ones by 0.5 eV on average, and was about as often too wide as too narrow.", "r²SCAN+U can choose the wrong magnetic order, or give one to a crystal that really has none."], "caution": "The crystal's structure or ground state is in some doubt; see the notes after the results.", "structure": {"cell": {"a": 2.885, "b": 9.946, "c": 12.592}, "sites": [["Fe", "4a", 0, 0, 0], ["Fe", "4c", 0, 0.4944, 0.25], ["Fe", "8f", 0, 0.2625, 0.6156], ["O", "4c", 0, 0.8458, 0.25], ["O", "8f", 0, 0.0794, 0.1484], ["O", "8f", 0, 0.3654, 0.0358]], "relaxed_in": "r²SCAN+U (U = 2.5 eV on Fe)", "starting_structure": "a measured one from the Crystallography Open Database"}, "ground_state": {"method": "r²SCAN+U", "program": "dft", "energy_above_hull_meV_per_atom": 68, "magnetic_order": "antiferromagnetic", "kind_of_order_is_decided_in_this_method": false}, "notes_on_the_results": {"notes": ["The calculation in r²SCAN gave no ordering temperature. The response leaves out the U with which the crystal was relaxed. In this calculation its electrons settled in a metallic state, which is probably not their lowest, so there are no values.", "The remaining notes are on the crystal's structure and ground state.", "An atom of Fe has a shortest bond of 2.03 Å, against 2.20 in the starting structure.", "The lowest calculated mixture of competing phases rests on the fitted energy of Fe, with which that metal's compounds are usually off by 0.1 eV for each of its atoms, and seldom by over 0.3. Alloys and other metal-rich compounds of Fe are left out in r²SCAN+U, and one of them might lower the mixture.", "The magnetic order is undecided, since the lowest states are too close to rank with confidence.", "In its magnetic order, a distortion shifts atoms by up to 0.03 Å, which is averaged out in the structure that is given."]}, "run_times": {"this_calculation": ["r²SCAN single point (36 atoms, 48 k-points, spin-polarised, light settings): 34 s on 16 vCPUs (AMD EPYC)."]}}